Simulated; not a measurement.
{"formula": "NbFeAl", "space_group": "Imma", "property": "magnetic ground state among collinear orders", "method": {"name": "r²SCAN", "program": "dft", "known_error": "On metals of V to Ni other than oxides and halides in our tests, it told rightly whether a magnet has a net moment or is an antiferromagnet in 82 of 96, made strong magnets' net moments 14% too large on average, and gave moments to 13 of 22 that have no magnetic order. Its competing phases and elements may have used any of our builds. Put on one zero, their energies agreed within 0.13 meV per atom in nine of ten, but about one magnetic run in fifty ended in another state."}, "notes": ["The moments are spins alone, and a site's is that within a sphere whose radius is about 0.4 of its atom's shortest bond.", "Plain r²SCAN's moments in the antiferromagnetic metals that we tested were about right where the measured ones are large, but 1 to 2 μB too high where those are about 2 μB or less. Plain r²SCAN also gives moments, small or large, to many metals that have no magnetic order."], "caution": "Some of these results are doubtful; see the notes after them.", "structure": {"cell": {"a": 4.893, "b": 5.069, "c": 7.03}, "sites": [["Nb", "4e", 0, 0.25, 0.6277], ["Fe", "4c", 0.25, 0.25, 0.25], ["Al", "4a", 0, 0, 0]], "relaxed_in": "r²SCAN", "starting_structure": "a calculated one from the Alexandria database"}, "values": {"magnetic_order": "antiferromagnetic", "kind_of_order_is_decided_in_this_method": true, "net_moment_μB_per_formula_unit": 0.0, "site_moments_μB": {"Nb": [0.1, -0.1], "Fe": [2.36, -2.36], "Al": [0.04, -0.04, 0.0]}, "list_of_orders": [{"order": "the ground state's order (spins opposed in none of the Fe–Fe pairs at 2.45 Å, half at 4.33 Å, all at 5.08 Å, none at 7.02 Å and all at 7.05 Å)", "energy_meV_per_magnetic_atom": -7.7}, {"order": "parallel spins", "energy_meV_per_magnetic_atom": 0}, {"order": "spins opposed in none of the Fe–Fe pairs at 2.45 Å, half at 4.33 Å, all at 5.08 Å, all at 7.02 Å and all at 7.05 Å", "energy_meV_per_magnetic_atom": 2.2}, {"order": "spins opposed in none of the Fe–Fe pairs at 2.45 Å, half at 4.33 Å, none at 5.08 Å, all at 7.02 Å and none at 7.05 Å", "energy_meV_per_magnetic_atom": 27}, {"order": "spins opposed in all of the Fe–Fe pairs at 2.45 Å, all at 4.33 Å, none at 5.08 Å, none at 7.02 Å and none at 7.05 Å", "energy_meV_per_magnetic_atom": 164}]}, "ground_state": {"method": "r²SCAN", "program": "dft", "energy_above_hull_meV_per_atom": 0}, "notes_on_the_results": {"notes": ["By their coarse meshes of k-points, the list's energies can be several meV off.", "Spins are parallel out to 2.45 Å, and opposed in half of the Fe–Fe pairs at 4.33 Å and in none at 4.89 Å. The spins form (010) layers 2.5 Å apart, two up and two down.", "This is the lowest state found from 17 collinear starts. The list's distances and energies, per Fe, are from rougher runs with fewer k-points, on the structure relaxed from parallel spins. With the two compared states relaxed and with the full k-points, this state lies 7.9 meV per Fe below parallel spins. The list leaves out further states, from +31 up.", "In its magnetic order, a distortion shifts atoms by up to 0.02 Å, which is averaged out in the structure that is given."]}}